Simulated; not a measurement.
{"formula": "Na2MnCl4", "space_group": "Pbam", "property": "orbital make-up of the electronic states", "method": {"name": "r²SCAN+U (U = 1.7 eV on Mn), with Löwdin's projections of the states", "program": "our DFT code", "known_error": "In our tests on eleven compounds of Cr to Ni, VASP's U, which acts on other orbitals than our DFT code's, gave the d states 1 to 9 points more of the valence edge, in one made the lowest empty state another band's, and moved the d states' centre up by up to 0.4 eV and the anion's p down by up to 0.6 in the five where those were compared, while another choice of orbitals often changes a share by 10 to 60% of itself."}, "notes": ["Our DFT code projects the states on free atoms' orbitals, made orthogonal by Löwdin's method, and our own script averages over energy, so counts and shares are approximate.", "A shell's centre is the mean energy of the middle 80% of its filled states, over all its element's atoms, and its marks are the means around their 10% and 90% points. Its count includes its share of the bonds, so a formally empty shell has one too.", "Energies are from the valence-band top, and states are counted down to −12 eV, or −17 for Cl 3p. A shell may have gaps between its marks, so its centre is a mean and needn't be a level. Weight in a distant band can pull a mark far out, and the centre too.", "The U lowers the filled states of the shell that it acts on and raises the empty ones, so these figures depend on its size.", "The shares of the highest filled and the lowest empty state are means over any states that are degenerate with them. Those within 0.3 eV can differ, since a flatter band nearby can outweigh that state.", "The rest of the states lies in shells that aren't named, such as most elements' outer s, or in no orbital, as between the atoms. Most metals' empty p shells aren't projected on, so their neighbours' counts and shares take in part of that weight.", "The remaining notes are on the crystal's structure and ground state.", "A real form can lie above another if it is made at high pressure or temperature. DFT can also misrank two forms, as r²SCAN puts rutile above anatase, and hcp Co above bcc.", "In our tests on five chlorides and bromides, the gap in r²SCAN with a U was up to 1.5 eV too narrow.", "r²SCAN+U can choose the wrong magnetic order, or give one to a crystal that really has none."], "caution": "The crystal's structure or ground state is in some doubt; see the notes after the results.", "structure": {"cell": {"a": 6.918, "b": 11.899, "c": 3.845}, "sites": [["Na", "4g", 0.086, 0.319, 0], ["Mn", "2b", 0, 0, 0.5], ["Cl", "4g", 0.2405, 0.044, 0], ["Cl", "4h", 0.1223, 0.8018, 0.5]], "relaxed_in": "r²SCAN+U (U = 1.7 eV on Mn)", "starting_structure": "a measured one from the Crystallography Open Database"}, "values": {"filled_shells": {"Mn 3d": {"electrons_per_atom": 5.2, "centre_eV": -2.66, "lower_mark_eV": -3.8, "upper_mark_eV": -0.5}, "Cl 3p": {"electrons_per_atom": 5.7, "centre_eV": -2.12, "lower_mark_eV": -3.6, "upper_mark_eV": -1.0}}, "shares_within_0.3_eV_of_the_valence_band_top_percent": {"Cl 3p": 64, "Mn 3d": 34, "the rest": 2}, "shares_within_0.3_eV_of_the_conduction_band_bottom_percent": {"Mn 3d": 89, "Cl 3p": 1, "the rest": 10}, "shares_of_the_highest_filled_state_percent": {"Cl 3p": 65, "Mn 3d": 33, "the rest": 1}, "shares_of_the_lowest_empty_state_percent": {"Mn 3d": 82, "Cl 3p": 1, "the rest": 18}}, "ground_state": {"method": "r²SCAN+U", "program": "our DFT code", "energy_above_hull_meV_per_atom": 8, "magnetic_order": "antiferromagnetic", "kind_of_order_is_decided_in_this_method": false}, "notes_on_the_results": {"notes": ["The remaining notes are on the crystal's structure and ground state.", "The crystal lies 8 meV per atom above another structure of this formula, one from Alexandria in space group Cmmm.", "The magnetic order is undecided, since the lowest states are too close to rank with confidence.", "The gap depends on the order: in r²SCAN+U and on the same k-points, another state, with a net moment of 5.0 μB per formula unit, has a gap that is 0.11 eV narrower."]}, "run_times": {"this_property": ["Our DFT code, r²SCAN+U single point with density of states (14 atoms, 84 k-points, 600-point k-mesh for the density of states, spin-polarised): 52 s on 16 vCPUs (AMD EPYC)."]}}